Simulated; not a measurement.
{"formula": "Pt4CuZn8", "space_group": "Pmm2", "property": "optical response and colour of a metal", "method": {"name": "r²SCAN", "program": "dft", "known_error": "In our tests on 21 metals, its reflectance near 633 nm missed the measured one by 4 percentage points in the median, but by 19 to 28 in copper, TiN and AuAl₂, and in an earlier test by 38 in VN."}, "notes": ["The spectrum is that of independent particles, without local fields or spin–orbit coupling. The free electrons' damping isn't calculated, but taken as 0.1 eV. The transitions between bands are smeared by 0.1 eV, and their lifetimes, which would smooth peaks and dips, are left out.", "A reflectance is a flat surface's at normal incidence, and the colour is that of its mirror reflection in daylight. They and ε are means over polarisations. The film is free-standing and has that mean ε, and the sunlight is AM1.5G. The sphere is far smaller than the wavelength, and a value for a range is a mean over photon energy.", "The lowest plasmon is taken as the first energy at which ε₁ rises through zero with an ε₂ under 2, or under 5 if that zero is sharp. The strongest peak of energy loss can lie far higher. Over 8 eV ε₁ often grazes zero, so the plasmon can be many eV wide, and another zero could have counted. Its energy hasn't been tested against measurement."], "structure": {"cell": {"a": 2.776, "b": 4.277, "c": 15.751}, "sites": [["Pt", "1a", 0, 0, 0], ["Pt", "1b", 0, 0.5, 0.1909], ["Pt", "1c", 0.5, 0, 0.4339], ["Pt", "1d", 0.5, 0.5, 0.6454], ["Cu", "1a", 0, 0, 0.7293], ["Zn", "1a", 0, 0, 0.29], ["Zn", "1a", 0, 0, 0.5803], ["Zn", "1b", 0, 0.5, 0.4919], ["Zn", "1b", 0, 0.5, 0.7969], ["Zn", "1c", 0.5, 0, 0.1419], ["Zn", "1c", 0.5, 0, 0.8632], ["Zn", "1d", 0.5, 0.5, 0.0306], ["Zn", "1d", 0.5, 0.5, 0.3362]], "relaxed_in": "r²SCAN", "starting_structure": "a calculated one from the Alexandria database"}, "values": {"unscreened_plasma_energy_of_free_electrons_eV": 5.66, "least_unscreened_plasma_energy_over_polarisations_eV": 4.61, "polarisation_of_plasmon_and_onset": "along b", "lowest_plasmon_eV": 13.66, "interband_onset_eV": null, "reflectance_percent": {"450 nm": 52, "550 nm": 62, "633 nm": 64, "650 nm": 64}, "permittivity_at_633_nm": {"ε1": -8.8, "ε2": 15}, "interband_ε2": {"0.5 eV": 99, "0.75 eV": 55, "1 eV": 37, "1.25 eV": 30, "1.5 eV": 22, "2 eV": 14, "3 eV": 10, "5 eV": 7.7}, "plasmonic_quality_−ε1/ε2_at_633_nm": 0.6, "colour_CIELAB": {"L*": 83, "a*": 0, "b*": 8, "C*": 8}, "sunlight_absorbed_by_an_opaque_piece_percent": 33, "daylight_through_a_10_nm_film_percent": 31, "width_of_hyperbolic_range_eV": 0.0, "absorption_of_a_small_sphere_in_water_um2_per_um3": {"400 to 700 nm": 18, "700 to 1350 nm": 4.8}, "mean_interband_ε2_from_800_to_2500_nm": 44}, "ground_state": {"method": "r²SCAN", "program": "dft", "energy_above_hull_meV_per_atom": 77, "magnetic_order": "none"}, "notes_on_the_results": {"notes": ["The free electrons' plasma energy is 5.66 eV (5.2 along a, 6.9 along b and 4.6 along c). The plasmon is given for light polarised along b, where the crystal conducts best. With the transitions between bands, the lowest plasmon lies at 13.66 eV, where that polarisation's ε₁ rises through zero and ε₂, with the free electrons' part, is 1.6.", "For light polarised along b, the ε₂ of the transitions between bands is already over 1 at 0.3 eV, the lowest energy that is looked at, so no onset is given. A clear window, in which it stays under 1 just above the plasmon, is looked for only where the plasmon lies under 5 eV.", "At 633 nm, by axis, ε is 7.1 + 15i along a, −15 + 12i along b and −19 + 17i along c. Depending on the polarisation, it reflects 43% along a, 74% along b and 76% along c, a contrast of 32 points by the unrounded values.", "The absorption of a small sphere of it in water has no strong, clear peak between 0.5 and 5 eV, but rises to 65 μm² per μm³ by 5 eV. The sphere's plasmon needs ε₁ near −3.5 and a small ε₂.", "From 1.41 eV to 4.42 eV, ε₁ is negative for one polarisation and positive for another, and that is the widest of several such stretches. But to count as hyperbolic it has to be larger in size than ε₂ in both, and no such range is 0.05 eV wide. Within that stretch it comes nearest at 1.88 eV, where ε is 6.7 + 13i along a, −16 + 13i along b and −20 + 19i along c."]}, "run_times": {"this_property": ["r²SCAN single point with independent-particle optics (13 atoms, 308 k-points, 154-point k-mesh for the optics, 175 bands, k·p interpolation between the k-points): 5.2 min on 4 vCPUs (Intel Xeon)."]}}